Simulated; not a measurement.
{"formula": "VFe14Co", "space_group": "Cmmm", "property": "Bader charges", "method": {"name": "r²SCAN, with Bader's analysis of the density", "program": "our DFT code", "known_error": "In our tests on over 100 crystals, our DFT code's and VASP's mean charges of an element differed by 0.01 e in the median, and by about 0.3 e at most, in perchlorates, where our DFT code's match a calculation with all the electrons."}, "notes": ["Sites are numbered by element in the order of the structure's list, and are given only where an element's atoms differ by 0.05 e or more.", "A Bader charge is not an oxidation state: in a salt it's usually smaller, and in an alloy it also counts how the atoms share the space.", "Our own script averages the atoms' charges, and gives any maximum of the density on a bond between two like atoms of a non-metal or metalloid to those atoms.", "Electrons between the atoms, as in an electride, count as an atom's unless the density has a maximum there.", "The remaining notes are on the crystal's structure and ground state.", "r²SCAN puts the magnetic metals Cr, Fe and Co too low in energy beside many of their compounds, so one that has been made can seem unstable, most of all where that element is among its competing phases.", "r²SCAN can give a metal moments that are too large, or that the real one lacks, and can choose the wrong order."], "structure": {"cell": {"a": 5.719, "b": 8.1, "c": 8.073}, "sites": [["V", "2a", 0, 0, 0], ["Fe", "2c", 0.5, 0, 0.5], ["Fe", "2d", 0, 0, 0.5], ["Fe", "4e", 0.25, 0.25, 0], ["Fe", "4f", 0.25, 0.25, 0.5], ["Fe", "8n", 0, 0.2497, 0.2515], ["Fe", "8o", 0.2534, 0, 0.2498], ["Co", "2b", 0.5, 0, 0]], "relaxed_in": "r²SCAN", "starting_structure": "a calculated one from the Alexandria database"}, "values": {"mean_charges_e": {"V": 0.84, "Fe": -0.04, "Co": -0.32}, "charges_of_unlike_sites_e": {"Fe1": 0.01, "Fe2": 0.02, "Fe3": -0.1, "Fe4": 0.0, "Fe5": -0.03, "Fe6": -0.05}, "mean_basin_volumes_Å3": {"V": 10.1, "Fe": 11.8, "Co": 12.2}}, "ground_state": {"method": "r²SCAN", "program": "our DFT code", "energy_above_hull_meV_per_atom": 10, "magnetic_order": "ferrimagnetic"}, "run_times": {"this_property": ["Our DFT code, r²SCAN single point with Bader charges (16 atoms, 1,152 k-points, spin-polarised): 2.0 min on 16 vCPUs (AMD EPYC)."]}}